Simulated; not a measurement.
{"formula": "Pb6B10O21", "space_group": "P-1", "property": "refractive index and optical absorption", "method": {"name": "r²SCAN by independent particles, moved to HSE06's gap, without excitons, local fields, phonons or spin–orbit coupling", "program": "dft", "known_error": "In our tests on 54 crystals with direct gaps over 1.2 eV, it missed the refractive index measured below the gap by 3% on average, while Abbe numbers were about a quarter too high, and absorption near the edge was often only half the measured."}, "notes": ["If p, d or f levels of Pb form a band edge, spin–orbit coupling mixes them, which can brighten a weak or forbidden transition, though not one that parity forbids, and can shrink the spread between polarisations.", "The onsets share the error of HSE06's gap. In our tests on 56 compounds of Tl, Pb or Bi, HSE06 without spin–orbit coupling missed the measured gap by 0.5 eV on average, and was usually too wide.", "Coordinates of k are in the reciprocal axes of the conventional cell.", "The remaining notes are on the crystal's structure and ground state.", "The gap in r²SCAN is typically 20 to 30% too narrow, by our tests.", "With spin–orbit coupling a gap in r²SCAN is usually too narrow, so it needn't be nearer the real one than the gap without."], "caution": "Some of these results are doubtful; see the notes after them.", "values": {"refractive_index_at_long_wavelengths": 1.91, "electronic_permittivity": 3.66, "refractive_index_at_589_nm": 1.95, "refractive_index_at_589_nm_by_polarisation": {"at 21° from c": 1.91, "at 24° from b": 1.97, "at 36° from a": 1.98}, "birefringence_at_long_wavelengths": 0.065, "birefringence_at_589_nm": 0.069, "abbe_number": 31, "onset_of_direct_absorption_at_1_per_μm_eV": 4.86, "onset_above_band_gap_eV": 0.51, "onset_of_direct_absorption_at_10_per_μm_eV": 5.34, "direct_absorption_at_589_nm_per_μm": 0, "efficiency_of_an_ideal_solar_cell_0.5_μm_thick_by_direct_absorption_percent": 0.0}, "structure": {"cell": {"a": 6.848, "b": 7.007, "c": 11.185, "alpha": 82.92, "beta": 78.3, "gamma": 61.16}, "sites": [["Pb", "2i", 0.0344, 0.7608, 0.5898], ["Pb", "2i", 0.241, 0.2638, 0.064], ["Pb", "2i", 0.3438, 0.1433, 0.6986], ["B", "2i", 0.1674, 0.5344, 0.2979], ["B", "2i", 0.2179, 0.869, 0.9451], ["B", "2i", 0.2768, 0.8255, 0.2415], ["B", "2i", 0.4444, 0.5672, 0.796], ["B", "2i", 0.4727, 0.3291, 0.4272], ["O", "1a", 0, 0, 0], ["O", "2i", 0.0312, 0.4816, 0.7112], ["O", "2i", 0.1135, 0.7674, 0.2938], ["O", "2i", 0.2328, 0.0375, 0.2379], ["O", "2i", 0.2455, 0.4286, 0.4179], ["O", "2i", 0.2604, 0.6828, 0.8919], ["O", "2i", 0.3519, 0.4227, 0.2002], ["O", "2i", 0.3717, 0.6641, 0.6739], ["O", "2i", 0.3737, 0.9359, 0.9455], ["O", "2i", 0.4475, 0.7778, 0.471], ["O", "2i", 0.4989, 0.6697, 0.2001]], "relaxed_in": "r²SCAN", "starting_structure": "a measured one from the Crystallography Open Database"}, "ground_state": {"method": "r²SCAN", "program": "dft", "energy_above_hull_meV_per_atom": 1, "magnetic_order": "none"}, "notes_on_the_results": {"notes": ["Every transition is moved up by 0.72 eV, which makes the least direct gap 4.81 eV, as in HSE06. The band gap in HSE06 is 4.36 eV, and without phonons nothing is absorbed between the two.", "The transition across r²SCAN's least direct gap, at a point near k = (0.45, −0.1, 0.22), is weak: its Kane energy 2|p|²/m is 0.16 eV, as a mean over polarisations. The first transition at that point whose mean Kane energy is 1 eV or more lies 0.63 eV higher.", "Some polarisation reaches 1 per μm at 4.81 eV, and at 4.97 eV all of them do, a spread of 0.16 eV. The first polarisation lies at 59° from c and the last at 48° from c, 74° apart.", "Up to 12 eV, the mean ε₂, smoothed, has a peak of 4.7 at 7.6 eV.", "Spin–orbit coupling, which is left out, narrows the least direct gap by 0.22 eV, and may move the onsets by as much."]}, "run_times": {"this_property": ["HSE06 single point with band energies (37 atoms, 18 k-points, bands at 7 k-points): 56 s on 16 vCPUs (AMD EPYC).", "r²SCAN single point with independent-particle optics, 2 runs (37 atoms, 40 k-points): 21 s (1 k-point for the optics, 61 empty bands) and 8.3 min (103 empty bands) on 16 vCPUs (AMD EPYC).", "Together these used 2.6 vCPU-hours."]}}